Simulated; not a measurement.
{"formula": "La2Au4ZnSi3", "space_group": "P-4m2", "property": "optical response and colour of a metal", "method": {"name": "r²SCAN", "program": "dft", "known_error": "In our tests on 21 metals, its reflectance near 633 nm missed the measured one by 4 percentage points in the median, but by 19 to 28 in copper, TiN and AuAl₂, and in an earlier test by 38 in VN."}, "notes": ["The spectrum is that of independent particles, without local fields or spin–orbit coupling. The free electrons' damping isn't calculated, but taken as 0.1 eV. The transitions between bands are smeared by 0.1 eV, and their lifetimes, which would smooth peaks and dips, are left out.", "A reflectance is a flat surface's at normal incidence, and the colour is that of its mirror reflection in daylight. They and ε are means over polarisations. The film is free-standing and has that mean ε, and the sunlight is AM1.5G. The sphere is far smaller than the wavelength, and a value for a range is a mean over photon energy. The dip is the lowest clear local minimum from 390 to 750 nm, and its place is only rough.", "r²SCAN puts the filled d bands of Au too high, so any transitions from them begin too low, in a true metal by some tenths of an eV. r²SCAN misplaces the f levels of La, so the transitions from or to them are unreliable.", "The lowest plasmon is taken as the first energy at which ε₁ rises through zero with an ε₂ under 2, or under 5 if that zero is sharp. The strongest peak of energy loss can lie far higher. Over 8 eV ε₁ often grazes zero, so the plasmon can be many eV wide, and another zero could have counted. Its energy hasn't been tested against measurement."], "values": {"unscreened_plasma_energy_of_free_electrons_eV": 4.57, "least_unscreened_plasma_energy_over_polarisations_eV": 3.82, "polarisation_of_plasmon_and_onset": "across c", "lowest_plasmon_eV": 13.23, "interband_onset_eV": null, "reflectance_percent": {"450 nm": 52, "550 nm": 51, "633 nm": 47, "650 nm": 47}, "permittivity_at_633_nm": {"ε1": 4.4, "ε2": 17}, "dip_in_reflectance": {"wavelength_nm": 740, "reflectance_percent": 45}, "interband_ε2": {"0.5 eV": 84, "0.75 eV": 30, "1 eV": 20, "1.25 eV": 16, "1.5 eV": 13, "2 eV": 17, "3 eV": 12, "5 eV": 7.5}, "colour_CIELAB": {"L*": 76, "a*": -1, "b*": -2, "C*": 2}, "sunlight_absorbed_by_an_opaque_piece_percent": 44, "daylight_through_a_10_nm_film_percent": 25, "width_of_hyperbolic_range_eV": 0.0, "absorption_of_a_small_sphere_in_water_um2_per_um3": {"400 to 700 nm": 16, "700 to 1350 nm": 8.1}, "mean_interband_ε2_from_800_to_2500_nm": 26}, "structure": {"cell": {"a": 4.372, "c": 10.355}, "sites": [["La", "2g", 0, 0.5, 0.2478], ["Au", "1a", 0, 0, 0], ["Au", "1b", 0.5, 0.5, 0], ["Au", "2g", 0, 0.5, 0.6294], ["Zn", "1c", 0.5, 0.5, 0.5], ["Si", "1d", 0, 0, 0.5], ["Si", "2g", 0, 0.5, 0.8667]], "relaxed_in": "r²SCAN", "starting_structure": "a calculated one from the Alexandria database"}, "ground_state": {"method": "r²SCAN", "program": "dft", "energy_above_hull_meV_per_atom": 0, "magnetic_order": "none"}, "notes_on_the_results": {"notes": ["The free electrons' plasma energy is 4.57 eV (4.9 across c and 3.8 along c). The plasmon is given for light polarised across c, where the crystal conducts best. That polarisation's ε₁ first rises through zero at 1.49 eV, but with an ε₂ of 13 that is too damped to count as a plasmon. The lowest zero that is sharp, or has little loss, is the plasmon at 13.23 eV.", "Up to 8 eV, the mean ε₂ of the transitions between bands has a local peak of 19 at 2.2 eV. For light polarised across c, the ε₂ of the transitions between bands is already over 1 at 0.3 eV, the lowest energy that is looked at, so no onset is given. A clear window, in which it stays under 1 just above the plasmon, is looked for only where the plasmon lies under 5 eV.", "The absorption of a small sphere of it in water has no strong, clear peak between 0.5 and 5 eV, but rises to 65 μm² per μm³ by 5 eV. The sphere's plasmon needs ε₁ near −3.5 and a small ε₂.", "From 2.55 eV to 3.69 eV, ε₁ is negative for one polarisation and positive for another, and that is the widest of several such stretches. But to count as hyperbolic it has to be larger in size than ε₂ in both, and no such range is 0.05 eV wide. Within that stretch it comes nearest at 2.84 eV, where ε is −3.8 + 14i across c and 1.6 + 12i along c."]}, "run_times": {"this_property": ["r²SCAN single point with independent-particle optics (10 atoms, 294 k-points, 147-point k-mesh for the optics, 145 bands, k·p interpolation between the k-points): 85 s on 4 vCPUs (AMD EPYC)."]}}